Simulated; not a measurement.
{"material": "amorphous Nb₀.₆Hf₀.₄O₂.₃ on InGaAs₂", "family": "amorphous insulators on silicon, germanium and other cubic channels", "design": {"channel": "InGaAs2", "host": "Nb", "guest": "Hf", "share": 0.4, "nitrogen": 0}, "what": "one cell of amorphous Nb₀.₆Hf₀.₄O₂.₃", "formula": "Hf12Nb18O69", "method": "Quenched from the melt with the learned potential PET-MAD, which also gave the vibrations, and relaxed with its cell in r²SCAN (our DFT code). The gap with vibrations is from one snapshot, so its difference from the gap at rest is noisy. A gap is at Γ. It passes over one filled level for every 20 anions, and up to as many empty ones that are spread over fewer than ten atoms. The number of empty levels that are passed over is 0 in r²SCAN, 0 in HSE06, and in dielectric-dependent PBE0 0 at rest and 2 in the snapshot. So those four gaps may not all end on the same level. With no empty level passed over in each, and the same filled ones, the gaps would be 3.63, 4.67, 5.50 and 5.08 eV. Our DFT code is version 0.2.0, and VASP is version 6.6.1, in our patched build r10. PET-MAD gives forces in two ways, as the gradient of its energy and by a quicker direct prediction, which needn't agree with it. This cell was quenched with the gradient, and the glasses in the method's own check against measurements with the direct forces. The optical permittivity is from r²SCAN in VASP.", "check_against_measurements": {"summary": "This method failed its check, against internal photoemission from one group on 12 channels and photoemission from seven groups on silicon. Between channels, a change in the insulator's conduction edge over the channel's valence edge was 0.68 eV off (root mean square), where 0.5 was allowed and predicting no change gives 0.70. A change of insulator was 0.69 eV off for electrons, against 0.64, and 0.87 for holes, against 0.92. Without silica, both were about twice as far off as predicting no change. Against internal photoemission, the conduction edges of insulators other than silica lay 0.5 eV too low on silicon, on average, and 0.5 eV too high on germanium. Barriers for holes were 0.7 eV too high on average, and Al₂O₃'s and HfO₂'s on silicon 0.9 to 2.3 eV too high. Nine of the alloy channels weren't compared, SiGe among them. The channel's gap, which the barrier for electrons subtracts, is unchecked, as are the density, the permittivity and the bonds.", "properties": {}}, "caveats": ["By our own rule, a cell is partly crystallised if its cations' strongest Bragg peak is over half a perfect crystal's. Glassy ones have 0.15 to 0.4 of it, and some lie between.", "The hybrid's gaps of these glasses can miss those of real films by about 2 eV either way. Silica's is 9.9 eV against a measured 8.9 (Afanas'ev and Stesmans, 2000)."], "quench_ps": 13.8, "partly_crystallised": false, "density_g_cm3": 5.351, "optical_permittivity_zz": 3.9, "gap_ev": {"r2scan": 3.63, "hse06": 4.673, "dielectric_dependent_pbe0": 5.497, "dielectric_dependent_pbe0_with_vibrations": null}, "cations": {"Hf": {"anions_around": 6.167, "median_bond_angstrom": 2.077}, "Nb": {"anions_around": 5.5, "median_bond_angstrom": 1.936}}, "largest_force_left_ev_angstrom": 0.058, "structure_from_learned_potential": {"lattice_angstrom": [[11.512, 0.0, 0.0], [0.0, 11.512, 0.0], [0.0, 0.0, 11.512]], "sites_fractional": [["O", 0.8687, 0.8052, 0.8858], ["O", 0.9115, 0.253, 0.5663], ["O", 0.1233, 0.1868, 0.7798], ["Hf", 0.7264, 0.3079, 0.5795], ["Hf", 0.1348, 0.7747, 0.3513], ["O", 0.8842, 0.6699, 0.1101], ["Nb", 0.8505, 0.4571, 0.3717], ["Hf", 0.4662, 0.4735, 0.265], ["O", 0.6473, 0.0911, 0.2888], ["O", 0.4779, 0.6001, 0.1421], ["Nb", 0.3292, 0.028, 0.0525], ["O", 0.9196, 0.2785, 0.9135], ["O", 0.6606, 0.2903, 0.9127], ["Hf", 0.3098, 0.1742, 0.7532], ["O", 0.0944, 0.6134, 0.3066], ["O", 0.9892, 0.3483, 0.3452], ["O", 0.8453, 0.1554, 0.1045], ["O", 0.977, 0.5146, 0.4753], ["O", 0.271, 0.0775, 0.1973], ["O", 0.0249, 0.0494, 0.5204], ["Nb", 0.7251, 0.7455, 0.8292], ["Nb", 0.2163, 0.4784, 0.7083], ["O", 0.3255, 0.1474, 0.5239], ["O", 0.8005, 0.9043, 0.1213], ["O", 0.0239, 0.8095, 0.491], ["O", 0.5998, 0.378, 0.6822], ["O", 0.4377, 0.0415, 0.374], ["O", 0.415, 0.2685, 0.8666], ["Nb", 0.6083, 0.9456, 0.3568], ["O", 0.6453, 0.2725, 0.1272], ["Nb", 0.8592, 0.0214, 0.0215], ["O", 0.1944, 0.4883, 0.524], ["Hf", 0.9245, 0.5155, 0.6445], ["O", 0.444, 0.9163, 0.0662], ["Hf", 0.8033, 0.3124, 0.0322], ["Nb", 0.5051, 0.2831, 0.9925], ["Nb", 0.7853, 0.0172, 0.7282], ["O", 0.1484, 0.1972, 0.3823], ["O", 0.5814, 0.9666, 0.5179], ["Nb", 0.4861, 0.1071, 0.5407], ["O", 0.7263, 0.1526, 0.6756], ["O", 0.0776, 0.6134, 0.7096], ["Nb", 0.274, 0.0785, 0.3677], ["Nb", 0.9882, 0.1844, 0.4293], ["Hf", 0.7461, 0.5508, 0.1415], ["Nb", 0.0079, 0.7322, 0.8061], ["O", 0.4169, 0.3892, 0.0958], ["O", 0.7484, 0.4836, 0.9809], ["O", 0.3761, 0.7142, 0.9868], ["O", 0.8651, 0.6585, 0.7299], ["O", 0.267, 0.1146, 0.9262], ["O", 0.0665, 0.866, 0.7535], ["O", 0.9371, 0.0682, 0.7554], ["O", 0.5267, 0.8452, 0.268], ["O", 0.9021, 0.0791, 0.348], ["O", 0.5878, 0.2252, 0.4947], ["Nb", 0.9261, 0.9302, 0.4554], ["Hf", 0.5261, 0.766, 0.101], ["O", 0.2784, 0.3366, 0.6844], ["O", 0.3458, 0.5768, 0.6482], ["Nb", 0.6339, 0.2574, 0.2882], ["O", 0.224, 0.9076, 0.974], ["O", 0.6783, 0.7116, 0.1851], ["O", 0.2273, 0.583, 0.0837], ["O", 0.7644, 0.3011, 0.3905], ["O", 0.6443, 0.4563, 0.2625], ["O", 0.7769, 0.4733, 0.5239], ["O", 0.0503, 0.4028, 0.7038], ["O", 0.2799, 0.7188, 0.4394], ["O", 0.0846, 0.7101, 0.9474], ["O", 0.2611, 0.5031, 0.8606], ["O", 0.8479, 0.4117, 0.1792], ["O", 0.2995, 0.4776, 0.3347], ["O", 0.6589, 0.6014, 0.7725], ["O", 0.256, 0.0129, 0.7264], ["O", 0.8303, 0.9364, 0.5844], ["O", 0.2058, 0.8023, 0.1902], ["Hf", 0.3696, 0.5331, 0.9966], ["Nb", 0.2176, 0.7424, 0.0435], ["O", 0.4591, 0.1413, 0.0519], ["O", 0.8197, 0.3923, 0.7281], ["O", 0.632, 0.7519, 0.9615], ["O", 0.8283, 0.6041, 0.3117], ["Nb", 0.65, 0.4452, 0.8178], ["O", 0.4861, 0.5611, 0.4193], ["Nb", 0.8382, 0.7769, 0.2159], ["Hf", 0.9673, 0.2524, 0.7533], ["O", 0.7605, 0.8745, 0.3652], ["Hf", 0.1298, 0.0121, 0.8372], ["O", 0.5161, 0.4696, 0.9081], ["O", 0.472, 0.1166, 0.6973], ["O", 0.4825, 0.2986, 0.3051], ["O", 0.2022, 0.9444, 0.3904], ["Hf", 0.1244, 0.4639, 0.3699], ["O", 0.0097, 0.0079, 0.9804], ["O", 0.9728, 0.8445, 0.2876], ["O", 0.6833, 0.8717, 0.7435], ["Nb", 0.3401, 0.5802, 0.4847], ["O", 0.7563, 0.0329, 0.8964]]}, "structure_after_r2scan": {"lattice_angstrom": [[11.436, -0.052, -0.186], [-0.052, 11.681, -0.468], [-0.186, -0.468, 11.448]], "sites_fractional": [["O", 0.8703, 0.8121, 0.8935], ["O", 0.9093, 0.2564, 0.5653], ["O", 0.1277, 0.21, 0.7838], ["Hf", 0.7289, 0.3082, 0.5755], ["Hf", 0.1389, 0.774, 0.3715], ["O", 0.8803, 0.6542, 0.1165], ["Nb", 0.839, 0.456, 0.3633], ["Hf", 0.469, 0.4654, 0.269], ["O", 0.6367, 0.0794, 0.2764], ["O", 0.5203, 0.5782, 0.1404], ["Nb", 0.3348, 0.0127, 0.0515], ["O", 0.9165, 0.2938, 0.9154], ["O", 0.6508, 0.2834, 0.9077], ["Hf", 0.3014, 0.1837, 0.7141], ["O", 0.0902, 0.6153, 0.3154], ["O", 0.9868, 0.3453, 0.3402], ["O", 0.8522, 0.1609, 0.0994], ["O", 0.9702, 0.5169, 0.473], ["O", 0.2808, 0.0698, 0.2008], ["O", 0.0214, 0.0647, 0.5182], ["Nb", 0.7268, 0.7517, 0.8248], ["Nb", 0.2155, 0.49, 0.7061], ["O", 0.3326, 0.1596, 0.5271], ["O", 0.8278, 0.9047, 0.1158], ["O", 0.0315, 0.825, 0.5051], ["O", 0.6002, 0.3694, 0.6811], ["O", 0.4373, 0.036, 0.3834], ["O", 0.3878, 0.2605, 0.8627], ["Nb", 0.6095, 0.9427, 0.3532], ["O", 0.6419, 0.2661, 0.1275], ["Nb", 0.8692, 0.0216, 0.0178], ["O", 0.1922, 0.5, 0.5226], ["Hf", 0.9207, 0.5171, 0.6416], ["O", 0.4694, 0.9199, 0.0647], ["Hf", 0.796, 0.3108, 0.0327], ["Nb", 0.4963, 0.2707, 0.9809], ["Nb", 0.782, 0.0225, 0.7196], ["O", 0.1426, 0.1902, 0.3824], ["O", 0.5943, 0.972, 0.5174], ["Nb", 0.4976, 0.1086, 0.5407], ["O", 0.7208, 0.1519, 0.6664], ["O", 0.0784, 0.6202, 0.711], ["Nb", 0.2713, 0.0795, 0.3683], ["Nb", 0.9785, 0.1921, 0.4188], ["Hf", 0.7184, 0.5529, 0.1552], ["Nb", 0.0096, 0.7386, 0.8133], ["O", 0.4184, 0.381, 0.0922], ["O", 0.7331, 0.4767, 0.9912], ["O", 0.3829, 0.6986, 0.0104], ["O", 0.8655, 0.6648, 0.7281], ["O", 0.2531, 0.079, 0.9318], ["O", 0.0679, 0.8692, 0.7674], ["O", 0.9364, 0.0856, 0.7506], ["O", 0.5181, 0.8353, 0.2719], ["O", 0.8989, 0.0748, 0.3395], ["O", 0.59, 0.2237, 0.4842], ["Nb", 0.9329, 0.9374, 0.4556], ["Hf", 0.5298, 0.7682, 0.0952], ["O", 0.2722, 0.3482, 0.6701], ["O", 0.35, 0.5824, 0.6549], ["Nb", 0.6289, 0.2435, 0.2844], ["O", 0.2477, 0.8755, 0.0056], ["O", 0.6843, 0.726, 0.1805], ["O", 0.2378, 0.5705, 0.0974], ["O", 0.7693, 0.287, 0.381], ["O", 0.6478, 0.4484, 0.2839], ["O", 0.7716, 0.4669, 0.5235], ["O", 0.0489, 0.4126, 0.7014], ["O", 0.2877, 0.7232, 0.4546], ["O", 0.079, 0.7034, 0.9569], ["O", 0.2608, 0.5129, 0.8624], ["O", 0.8374, 0.415, 0.1826], ["O", 0.2991, 0.4778, 0.3347], ["O", 0.6653, 0.5955, 0.7818], ["O", 0.2322, 0.0289, 0.6979], ["O", 0.8326, 0.9373, 0.5818], ["O", 0.1968, 0.7893, 0.2072], ["Hf", 0.3751, 0.5227, 0.0016], ["Nb", 0.2139, 0.7258, 0.0604], ["O", 0.4609, 0.1344, 0.0365], ["O", 0.8219, 0.3967, 0.7288], ["O", 0.6341, 0.7639, 0.9547], ["O", 0.8155, 0.6024, 0.3184], ["Nb", 0.648, 0.4448, 0.8224], ["O", 0.4883, 0.562, 0.4258], ["Nb", 0.8457, 0.7804, 0.2074], ["Hf", 0.967, 0.2692, 0.755], ["O", 0.7635, 0.8799, 0.3571], ["Hf", 0.1155, 0.0382, 0.8172], ["O", 0.5066, 0.4612, 0.8962], ["O", 0.4708, 0.1181, 0.6962], ["O", 0.4789, 0.2968, 0.3027], ["O", 0.2016, 0.9491, 0.394], ["Hf", 0.1198, 0.4681, 0.3664], ["O", 0.0181, 0.0161, 0.9724], ["O", 0.9797, 0.8431, 0.2983], ["O", 0.6887, 0.8705, 0.7366], ["Nb", 0.3433, 0.584, 0.4907], ["O", 0.765, 0.0355, 0.8906]]}, "notes_on_the_results": {"why_null": "Values of dielectric_dependent_pbe0_with_vibrations that aren't known to be sound are left out."}, "run_times": ["r²SCAN and HSE06 on the channel's crystal in our DFT code (8 atoms): 279 s on 16 vCPUs (AMD EPYC).", "melt and quench of the insulator on the channel with PET-MAD, 10 runs (232 atoms): 869 to 1,632 s each on 16 vCPUs (AMD EPYC).", "r²SCAN relaxation of the stack in our DFT code, 10 runs (232 atoms): 339 to 952 s each on 16 vCPUs (AMD EPYC, Intel Xeon).", "melt, quench and vibrations of the glass with PET-MAD, on its energy's gradient, 6 runs (99 atoms): 2,327 to 3,731 s each on 4 vCPUs (AMD EPYC, Intel Xeon).", "r²SCAN relaxation of the glass in our DFT code, 6 runs (99 atoms): 388 to 841 s each on 16 vCPUs (AMD EPYC, Intel Xeon).", "levels of the glass in our DFT code, once with HSE06 and twice with dielectric-dependent PBE0, 6 runs (99 atoms): 376 to 937 s each on 16 vCPUs (AMD EPYC, Intel Xeon)."]}